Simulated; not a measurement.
{"formula": "CaMnPdAs2", "space_group": "I-4m2", "property": "relaxed structure and formation energy", "method": {"name": "r²SCAN", "program": "dft", "known_error": "On magnetic metals in our tests, it missed measured formation enthalpies by 0.08 eV per atom and volumes by 2% on average. Its competing phases and elements may have used any of our builds. Put on one zero, their energies agreed within 0.13 meV per atom in nine of ten, but about one magnetic run in fifty ended in another state."}, "notes": ["A learned potential took the relaxation's first steps, and DFT finished it. No distortion of lower symmetry was looked for, except any that an order of spins or orbitals brings, so the crystal may be unstable against one.", "The hull is built from a list of measured and predicted phases of these elements, in the same method. Most of those were relaxed by a learned potential and then loosely by DFT, which in a few left the potential's cell as it was.", "In our tests the cohesive energies of 22 transition metals missed by 0.4 eV per atom on average, and a compound carries its elements' errors in proportion.", "The states at the Fermi level are averaged over about 0.1 eV.", "Our list of phases has no other structure of this formula, so none was compared.", "r²SCAN can give a metal moments that are too large, or that the real one lacks, and can choose the wrong order."], "structure": {"cell": {"a": 4.137, "c": 11.257}, "sites": [["Ca", "2a", 0, 0, 0], ["Mn", "2c", 0, 0.5, 0.25], ["Pd", "2d", 0, 0.5, 0.75], ["As", "4e", 0, 0, 0.3815]], "relaxed_in": "r²SCAN", "before_relaxation": {"source": "a calculated one from the Alexandria database", "space_group": "I-4m2", "cell": {"a": 4.168, "c": 11.094}, "sites": [["Ca", "2a", 0, 0, 0], ["Mn", "2c", 0, 0.5, 0.25], ["Pd", "2d", 0, 0.5, 0.75], ["As", "4e", 0, 0, 0.3793]]}}, "values": {"formation_energy_eV_per_atom": -0.779, "energy_above_hull_meV_per_atom": 88, "cohesive_energy_eV_per_atom": 3.81, "band_gap_eV": 0.0, "states_at_fermi_level_per_eV_per_atom": 0.45, "unenhanced_sommerfeld_coefficient_mJ_per_K2_per_mol_of_atoms": 1.06, "density_g_per_cm3": 6.06, "volume_Å3_per_atom": 19.27, "magnetic_order": "ferromagnetic", "kind_of_order_is_decided_in_this_method": true, "net_moment_μB_per_formula_unit": 3.95, "dimensions_of_bonding": 3, "is_polar": false, "nearest_neighbours_Å": {"Mn–As": 2.54, "Pd–As": 2.54, "Ca–As": 3.22}, "neighbours": {"Ca": "8 As at 3.22 Å", "Mn": "4 As at 2.54 Å and 4 Pd at 2.93 Å [MnAs₄ tetrahedron]", "Pd": "4 As at 2.54 Å and 4 Mn at 2.93 Å [PdAs₄ tetrahedron]", "As": "2 Mn at 2.54 Å, 2 Pd at 2.54 Å, 1 As at 2.67 Å and 4 Ca at 3.22 Å"}, "shortest_distances_of_other_pairs_Å": {"Ca–Mn": 3.49, "Ca–Pd": 3.49}, "lowest_mixture_of_other_formulas": [{"formula": "CaMn2As2", "space_group": "P-3m1", "share_of_atoms": 0.5, "formation_energy_eV_per_atom": -0.918, "structure_is_from": "the Materials Project"}, {"formula": "Ca2Pd3As3", "space_group": "Immm", "share_of_atoms": 0.32, "formation_energy_eV_per_atom": -0.917, "structure_is_by_analogy": true}, {"formula": "CaPd3As2", "space_group": "C2/m", "share_of_atoms": 0.12, "formation_energy_eV_per_atom": -0.775, "structure_is_from": "Alexandria"}, {"formula": "PdAs2", "space_group": "Pa-3", "share_of_atoms": 0.06, "formation_energy_eV_per_atom": -0.345, "structure_is_from": "the Materials Project"}], "energy_above_that_mixture_meV_per_atom": 88}, "notes_on_the_results": {"notes": ["Through its 8 As, Ca shares faces with 4 Ca, edges with 4 Ca, 4 Mn and 4 Pd, and corners with 8 Mn and 8 Pd. Through its 4 As, Mn shares edges with 4 Ca and 4 Pd, and corners with 8 Ca and 4 Mn (Mn–As–Mn 109°). Through its 4 As, Pd shares edges with 4 Ca and 4 Mn, and corners with 8 Ca and 4 Pd (Pd–As–Pd 109°).", "The formation energy is relative to fcc Ca, antiferromagnetic δ-Mn (lower in r²SCAN than its usual form), fcc Pd (ferromagnetic in r²SCAN, unlike the real metal; the moments lower that metal by about 10 meV per Pd atom) and black As (not its usual form)."]}, "run_times": {"relaxation_and_ground_state": ["The learned potential PET-OMat, first guess at the structure, which DFT may not use (5 atoms): 9 s on 4 vCPUs (AMD EPYC).", "r²SCAN single point, 8 runs (spin-polarised): from 10 s (5 atoms, 128 k-points) to 52 s (5 atoms, 12×12×12 k-mesh) on 4 vCPUs (AMD EPYC), summing to 3.3 min.", "r²SCAN single point, 4 runs (spin-polarised): from 17 s (10 atoms, 288 k-points, light settings) to 88 s (20 atoms, 432 k-points) on 16 vCPUs (AMD EPYC), summing to 3.0 min.", "r²SCAN relaxation, 2 runs (5 atoms, 400 k-points, spin-polarised): 20 s (2 steps) and 37 s (6 steps) on 4 vCPUs (AMD EPYC).", "r²SCAN relaxation, 3 runs (spin-polarised): from 33 s (10 atoms, 225 k-points, 5 steps) to 2.1 min (20 atoms, 120 k-points, 7 steps) on 16 vCPUs (AMD EPYC), summing to 3.2 min.", "r²SCAN single point with band energies (5 atoms, 12×12×12 k-mesh, bands at 187 k-points, spin-polarised): 21 s on 16 vCPUs (AMD EPYC).", "Together these used 2.1 vCPU-hours."]}}